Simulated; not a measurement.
{"property": "capture of carriers at a defect's level", "host": "zinc-blende GaP", "formula": "GaP", "space_group": "F-43m", "defect": "As on a site of Ga", "symbol": "As_Ga", "level": "(+1/0)", "series": ["Capture at the levels of As_Ga in zinc-blende GaP", "Capture at the (+1/0) level of As_Ga in zinc-blende GaP, alone and with a neighbouring defect", "Capture at the (+1/0) level of defects on a site of Ga in zinc-blende GaP", "Capture at the (+1/0) level of As on a cation's site, in several hosts"], "method": "Every value is calculated by DFT, and not measured, in our plane-wave PAW DFT code. Each is under its method's name: the screened hybrid HSE06; DD-r²SCAN, which is r²SCAN with a share of 1/ε∞ = 0.107 of unscreened exact exchange; the middle-range hybrid HISS; or plain r²SCAN, whose gap is too narrow. The cell has 216 sites, on r²SCAN's lattice, with one mean-value k-point and smooth cutoffs centred on 300 eV (HSE06 and HISS) and 390 eV (DD-r²SCAN and r²SCAN). Each charge's start came from a search of many sites, shapes and spins in r²SCAN and HSE06. HSE06 relaxed those starts. To find two states that a downhill path joins, one charge's structure is then given the other charge and relaxed. Each method relaxed both states at those spins, and followed each along the line through the minima, with closed shells kept unpolarised. Lower electronic states were searched for at both minima's structures, and not at the other points. The points take a looser SCF tolerance than the default, which moved a test's energy by under 0.2 meV. Where the carrier leaves its orbital on the defect, the difference of the two curves is extended as a straight line. Levels have Kumagai and Oba's correction (Phys. Rev. B 89, 195205), and count from that method's own band edges. The ions beyond the cell are added, as a second vibration that a point charge displaces, to the relaxation energies, Huang–Rhys factors, light, barriers and cross-sections. Cross-sections follow Alkauskas, Yan and Van de Walle (Phys. Rev. B 90, 075202), on each method's anharmonic curves. All take HSE06's electron–phonon coupling with the bands within 26 meV of the edge, uncorrected for the cell's charge, and a point charge's Sommerfeld factor at HSE06's harmonic mean mass. That analysis is by our own code. There is no spin–orbit coupling, dispersion term, vibrational entropy or narrowing of the gap by vibrations.", "lab_check": {"result": "This kind missed most of the marks that were set before it was compared with measurements. Only its levels passed. The figures are HSE06's, mostly for Si, Ge and GaN, and no gate oxide or silicon nitride was checked.", "levels": "Passed in HSE06 and DD-r²SCAN, and missed in the other two. 55 of 57 were found, and missed by 0.13 eV on average (10% of the gap), and by up to 0.67. DD-r²SCAN's missed by 0.13, HISS's by 0.18 and r²SCAN's by 0.28. Differences within a host missed by 0.14 eV, which is 90% of their mean size, though those over 0.2 eV had the right sign in 93% of pairs. The only three in oxides (Ga₂O₃ and ZnO) were all about 0.4 eV too shallow (34 to 71% of their depth). HSE06's gaps of GaN and AlN are 8% too narrow, and the other hybrids' 5 to 16% too wide. Oxides' gaps may be further off.", "relaxation_energies": "Missed. 20 were too large by 0.17 eV on average (53% of the measured mean), as an offset and not a factor, and the other hybrids' were larger still. In GaN about 0.07 eV of that comes from how the measured ones are defined. Changes within a host were good to 28%, and those over 0.1 eV had the right sign in 96% of pairs. Ten phonon energies were 37% too low, largely as they leave out the ions beyond the cell.", "light": "Missed. All 16 energies were too low, by 0.45 eV on average (17%; DD-r²SCAN's missed by 12% and HISS's by 11%) and by up to 1.3 in ZnO, though changes over 0.2 eV within a host all had the right sign. Ten widths in GaN were within 11% on average, but their order was unreliable.", "cross_sections": "Missed badly. 30 of 44 got a value. The 16 that release under three times their relaxation energy were off by a median factor of 10, and by up to 10⁵. The other 14 were off by a median factor of about 6,000, and by up to 10¹⁰ or more, nearly all too low, as were all 7 at attractive centres.", "barriers": "Missed. The cross-sections' own had a value for only 11, which missed by 0.02 eV on average, or as much as their size. Of the 16 classical barriers on the curves, 8 were under 0.1 eV, and the rest were 0.12 to 2.3 eV. So a high barrier or a small cross-section here doesn't show that the real capture is slow."}, "known_error": "A random sample, of 69 levels of 25 defects, was repeated in HSE06 in a cell about twice as large, at one k-point. In gaps over 2 eV the levels moved by 0.3% of the gap on average, the relaxation energies by 1.5% of their mean and the barriers by 5% of theirs. In narrower gaps those were 1.3%, 7% and 27%, the last mostly in a few cases. Cross-sections typically moved under twofold, but at worst by over 10⁵ (in Ge). By the later, fuller set of those repeats, about one in nine distances between the minima, and one in seven Huang–Rhys factors, moved by 10% or more. Searching 26 crossings in all coordinates changed their barriers by about 20% of their mean, and lowered 5 by over 0.1 eV. In a small cell, VASP's HSE06 repeated 172 sums of the two relaxation energies to 0.3% of their mean in the wider gaps, and to 0.5% in the narrower. In one more it ended in another electronic state, and was 55% higher. A barrier that rests on an extended curve is rough. Searching 47 defects again, with three times the random moves, found a state that was over 0.1 eV lower at 5 of their 154 stable charges (3%), all in oxides.", "definitions": "Q is the mass-weighted distance along the straight line from the higher charge's minimum (x = 0) to the lower's (x = 1). A charge's relaxation energy is its energy at the other's structure above its own minimum. Its phonon energy is from the cell's curvature along Q about that minimum, and its Huang–Rhys factor counts the phonons in its relaxation. A barrier on the curves is the least classical energy at which the two states meet, with the carrier at its band's edge. Tunnelling or a crossing off the line can make a real activation energy far lower, and a repulsive centre's field adds to it. Marcus's is (released − λ)²/4λ, for the mean relaxation energy λ, where the two are within twofold. A capture is inverted if it releases more than the final charge's relaxation energy. Light's energies are vertical ones, between the level and that band's edge. They're given where they lie in the gap and both charges keep the carrier on the defect, and don't show that it glows. A width is at half height, for a Gaussian. It takes one vibration along the line for all those in the cell, and so is narrower than they would give wherever soft and stiff ones both take part. A cross-section is for direct capture by many phonons alone, into one final structure, and is the coefficient over √(3kT/m), with the density-of-states mass. It leaves out capture through excited or hydrogen-like states, other vibrations, Auger capture and light, so a real one can be far larger. The carrier is taken to be in its band, though many oxides trap holes by themselves. A host's atom between the sites, with an empty site beside it, has sometimes just swung aside by about 1 Å, with its bonds whole. A small v is a vacancy.", "notes_with_values_in_HSE06_unless_they_name_another_method": ["Some of these results are doubtful; see the notes after them."], "band_gap_eV": {"HSE06": 2.26, "DD-r²SCAN": 2.35, "HISS": 2.54, "r²SCAN": 1.85}, "level_above_valence_band_eV": {"HSE06": 1.17, "DD-r²SCAN": 1.18, "HISS": 1.44, "r²SCAN": 0.86}, "distance_between_the_minima_u½Å": {"HSE06": 1.36, "DD-r²SCAN": 1.32, "HISS": 1.35, "r²SCAN": 1.27}, "longest_move_of_an_atom_Å": {"HSE06": 0.09, "DD-r²SCAN": 0.08, "HISS": 0.09, "r²SCAN": 0.08}, "part_of_each_relaxation_energy_from_ions_beyond_the_cell_eV": 0.02, "states": [{"charge": 1, "net_spin_μB": 1, "structure_in_HSE06": "One As lies on a 4-fold site of Ga, with 4 P at 2.41 to 2.44 Å.", "relaxation_energy_eV": {"HSE06": 0.18, "DD-r²SCAN": 0.17, "HISS": 0.19, "r²SCAN": 0.16}, "phonon_energy_meV": {"HSE06": 27, "DD-r²SCAN": 27, "HISS": 28, "r²SCAN": 27}, "Huang_Rhys_factor": {"HSE06": 6.3, "DD-r²SCAN": 6.0, "HISS": 6.4, "r²SCAN": 5.6}}, {"charge": 0, "net_spin_μB": 0, "structure_in_HSE06": "One As lies on a 4-fold site of Ga, with 4 P at 2.46 to 2.51 Å.", "relaxation_energy_eV": {"HSE06": 0.18, "DD-r²SCAN": 0.18, "HISS": 0.2, "r²SCAN": 0.17}, "phonon_energy_meV": {"HSE06": 27, "DD-r²SCAN": 27, "HISS": 28, "r²SCAN": 27}, "Huang_Rhys_factor": {"HSE06": 6.4, "DD-r²SCAN": 6.2, "HISS": 6.6, "r²SCAN": 5.7}}], "electron_capture": {"reaction": "As_Ga(+1) + e⁻ → As_Ga(0)", "centre": "attractive", "energy_released_eV": {"HSE06": 1.08, "DD-r²SCAN": 1.17, "HISS": 1.1, "r²SCAN": 0.99}, "barrier_rests_on_an_extended_curve_in": "r²SCAN", "Marcus's_barrier_eV": {"HSE06": 1.13, "DD-r²SCAN": 1.4, "HISS": 1.06, "r²SCAN": 1.05}, "emitted_light_eV": {"HSE06": 0.9, "DD-r²SCAN": 0.99, "HISS": 0.9, "r²SCAN": 0.82}, "its_width_at_0_K_eV": {"HSE06": 0.18, "DD-r²SCAN": 0.18, "HISS": 0.19, "r²SCAN": 0.17}, "absorbed_light_that_frees_the_carrier_eV": {"HSE06": 1.26, "DD-r²SCAN": 1.35, "HISS": 1.29, "r²SCAN": 1.15}, "doubts_on_the_cross_section": "In HSE06 the capture releases over three times its relaxation energy, where one vibration gives far too little, and other routes usually take over. An attractive centre often captures much faster through its hydrogen-like states.", "direct_multiphonon_cross_section_at_300_K_cm²": {"HSE06": 2.7e-24, "DD-r²SCAN": "under 1e-24", "HISS": 1.2e-23, "r²SCAN": 2e-23}, "in_HSE06": {"coupling_eV_per_u½Å": 0.017, "coupling_taken_at": "As_Ga(0)", "Sommerfeld_factor_at_300_K": 7.9, "coefficient_at_300_K_cm³_per_s": 5.2e-17, "cross_section_cm²": {"150 K": "under 1e-24", "450 K": 1.4e-22}, "its_activation_energy_near_300_K_eV": 0.23}}, "hole_capture": {"reaction": "As_Ga(0) + h⁺ → As_Ga(+1)", "centre": "neutral", "energy_released_eV": {"HSE06": 1.17, "DD-r²SCAN": 1.18, "HISS": 1.44, "r²SCAN": 0.86}, "barrier_on_the_curves_eV": {"HISS": "over 2.5"}, "Marcus's_barrier_eV": {"HSE06": 1.37, "DD-r²SCAN": 1.43, "HISS": 2.01, "r²SCAN": 0.74}, "emitted_light_eV": {"HSE06": 1.0, "DD-r²SCAN": 1.01, "HISS": 1.25, "r²SCAN": 0.7}, "its_width_at_0_K_eV": {"HSE06": 0.17, "DD-r²SCAN": 0.17, "HISS": 0.18, "r²SCAN": 0.16}, "absorbed_light_that_frees_the_carrier_eV": {"HSE06": 1.36, "DD-r²SCAN": 1.36, "HISS": 1.64, "r²SCAN": 1.02}, "doubts_on_the_cross_section": "In HSE06 the capture releases over three times its relaxation energy, where one vibration gives far too little, and other routes usually take over. The coupling along the line is very weak, as it is where symmetry forbids it, so other vibrations, or a band just past the edge, may carry the capture.", "direct_multiphonon_cross_section_at_300_K_cm²": {"HSE06": "under 1e-24", "DD-r²SCAN": "under 1e-24", "HISS": "under 1e-24", "r²SCAN": 1.4e-24}, "in_HSE06": {"coupling_eV_per_u½Å": 0.0019, "coupling_taken_at": "As_Ga(+1)", "Sommerfeld_factor_at_300_K": 1.0}}, "agreement_between_methods": {"the_level_lies": {"in the gap's upper half": "HSE06, DD-r²SCAN and HISS", "in the gap's lower half": "r²SCAN"}, "the_lower_barrier_on_the_curves_is": {"the electron's": "HSE06, DD-r²SCAN and HISS", "the hole's": "r²SCAN"}, "the_electron's_capture_is": {"inverted": "HSE06, DD-r²SCAN, HISS and r²SCAN"}, "the_hole's_capture_is": {"inverted": "HSE06, DD-r²SCAN, HISS and r²SCAN"}, "range_of_λ_among_the_hybrids_as_percent_of_its_mean": 9}, "atoms_in_HSE06": {"orbital_that_takes_the_carrier": "By Löwdin's projections at x = 0.5 and one k-point, which can make like atoms differ, it has 17% on As1 (mostly s), 15% on P4 (mostly p), 15% on P3 (mostly p), 15% on P2 (mostly p) and 11% on P1 (mostly p), and 5% on the half of the atoms that is furthest from the defect.", "bonds_and_near_distances_that_change_most_Å_from_+1_to_0": ["P3–As1 2.436 → 2.510", "P4–As1 2.436 → 2.510", "P2–As1 2.435 → 2.508", "P1–As1 2.415 → 2.462", "Ga2–P3 2.378 → 2.338", "Ga1–P3 2.379 → 2.339"], "columns": "atom | place at x = 0, in Å from the defect's middle | move to x = 1, in Å | moments at x = 0 and 1, in μB | Bader charges likewise", "nearest_atoms": ["As1 | 0.00 0.00 0.00 | 0.02 -0.02 0.02 | 0.10 0.00 | 0.36 0.44", "P1 | -1.40 1.39 -1.39 | -0.01 0.01 -0.01 | 0.12 0.00 | -0.76 -0.83", "P2 | -1.42 -1.40 1.40 | -0.07 -0.04 0.04 | 0.15 0.00 | -0.76 -0.86", "P3 | 1.40 -1.40 -1.42 | 0.04 -0.04 -0.07 | 0.16 0.00 | -0.76 -0.86", "P4 | 1.40 1.42 1.40 | 0.04 0.06 0.04 | 0.16 0.00 | -0.76 -0.86", "Ga1 | 2.75 0.03 -2.76 | 0.01 -0.02 -0.01 | 0.01 0.00 | 0.97 0.97", "Ga2 | -0.03 -2.75 -2.76 | 0.02 -0.01 -0.01 | 0.01 0.00 | 0.97 0.97"]}, "curves_in_HSE06": {"columns": "x | Q in u½Å | the cell's energy in eV above its own minimum, of As_Ga(+1) | of As_Ga(0). Brackets mark a point that the curve leaves out, as one charge's electrons are changing their state there or before it, and a dash one that wasn't obtained.", "points": ["-3.98 | -5.41 | 2.607 | (3.735)", "-2.95 | -4.01 | 1.407 | 2.430", "-1.95 | -2.65 | 0.605 | 1.376", "-0.95 | -1.29 | 0.142 | 0.609", "0.00 | 0.00 | 0.000 | 0.161", "0.25 | 0.34 | 0.010 | 0.090", "0.50 | 0.68 | 0.039 | 0.040", "0.75 | 1.02 | 0.087 | 0.010", "1.00 | 1.36 | 0.153 | 0.000", "2.94 | 3.99 | 1.286 | 0.597", "3.98 | 5.40 | 2.319 | 1.394", "5.08 | 6.91 | 3.724 | 2.591"]}, "host_crystal": {"primitive_cell_Å": ["2.7260 -2.7260 0.0000", "-2.7260 0.0000 -2.7260", "2.7260 2.7260 0.0000"], "supercell_matrix": [[-3, -6, -3], [-3, 0, 3], [-3, 0, -3]], "nearest_image_Å": 16.4, "means_over_directions_in_r²SCAN": {"optical_permittivity": 9.38, "static_permittivity": 11.4, "mean_longitudinal_optical_phonon_meV": 49}, "masses_of_one_band_and_valley_in_HSE06": {"electron": {"density_of_states": 0.38, "harmonic_mean": 0.3}, "hole": {"density_of_states": 0.66, "harmonic_mean": 0.23}}}, "notes_on_the_results": {"notes_with_values_in_HSE06_unless_they_name_another_method": ["In this host bonds that should be equal can come out slightly unequal. "]}, "run_times": ["HSE06 relaxation and search for lower electronic states in our DFT code, 3 runs (216 atoms): 28 to 29 s each on one H100.", "HSE06 in our DFT code: both charges' relaxations, the points of both curves, and the searches for lower electronic states (216 atoms): 245 s on one H100.", "HSE06 relaxation of the perfect supercell, and band edges in the primitive cell, in our DFT code (216 atoms): 12 s on one H100.", "HSE06 electron–phonon couplings with the band edges in our DFT code (216 atoms): 237 s on one H100.", "DD-r²SCAN in our DFT code: both charges' relaxations, the points of both curves, and the searches for lower electronic states (216 atoms): 361 s on one H100.", "DD-r²SCAN relaxation of the perfect supercell, and band edges in the primitive cell, in our DFT code (216 atoms): 14 s on one H100.", "HISS in our DFT code: both charges' relaxations, the points of both curves, and the searches for lower electronic states (216 atoms): 338 s on one H100.", "HISS relaxation of the perfect supercell, and band edges in the primitive cell, in our DFT code (216 atoms): 26 s on one H100.", "r²SCAN in our DFT code: both charges' relaxations, the points of both curves, and the searches for lower electronic states (216 atoms): 1,923 s on 32 vCPUs (AMD EPYC 9755).", "r²SCAN relaxation of the perfect supercell, and band edges in the primitive cell, in our DFT code (216 atoms): 40 s on 32 vCPUs (AMD EPYC 9755)."]}